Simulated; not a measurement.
{"what": "Modifying a surface, as before an etch: added H, on bare Ru(10-10)", "coverage": "4 H atoms in the cell, which is 4.4 per nm², or 1/2 for each (1×1) cell of the unreconstructed face", "series": "The coverage changes, through 1, 2, 4, 6, 8, 12, 16 and 24 in the cell.", "method": "Plane-wave PAW DFT in our DFT code, with a smooth cutoff centred on 570 eV, a shifted 3×4 mesh, a dipole correction, and Gaussian smearing of 0.2 eV, extrapolated to zero. Slabs and gases were relaxed in r²SCAN+rVV10. RPBE and rev-vdW-DF2 are single points on the r²SCAN+rVV10 structures and lattice, and of those only rev-vdW-DF2 has dispersion. The cell keeps the untreated lattice, so a modified layer can be strained. Energies have no zero-point, thermal or spin–orbit terms, and none is a barrier. Each slab's energy had a search for lower electronic states, spin-polarised ones included. Each gas is the lowest of a few shapes, in each functional's own lowest spin, which needn't be the measured ground state.", "starting_surface": "Ru₆₄, over 91.7 Å². The slab was cut from the bulk crystal, with 8 atomic layers. The lowest 2 are held at the bulk's places.", "search": "Basin hopping with short anneals, on the learned potentials PET-MAD-XS and PET-MAD-S (1.6), which have no spin, tried 8,150 structures, with the added atoms on the surface, in its bonds and beneath it. The lowest structures with other added elements were also tried here, first on a learned potential. The surface's own atoms could move, but none was added or lost. A structure didn't count if a molecule had come off (but for a hydride that hydrogen bonds hold), if two like added atoms had bonded, if one lay among the held atoms, or if it stood over 6 Å above the starting top. DFT calculated 16 of them and relaxed 13, with PET-MAD-S choosing the optimiser's steps. The lowest in this cell needn't be the real surface's form, nor one that it can reach.", "known_errors": "This kind's check against measurements passed for structures, and missed for energies and levels. In r²SCAN+rVV10, 25 bond lengths of adatoms on metals, Si and Ge were off by a mean 1.3% (0.03 Å), and the commonest site was right in all 30 layers, though for I on Ni(100) the lowest structure was a rebuilt one, and not the measured overlayer. It overbound H, O, Cl and I on metals by a mean 12% of the bond to the free atom (0.41 eV in 14 cases, against a mark of 8%), and by 28% in the four with a halogen. On those 14, rev-vdW-DF2 erred by 12% and RPBE by 5%. They take the lowest calculated coverage, which can be below the measured one. In r²SCAN+rVV10, eight changes of a work function, ionisation energy or electron affinity were off by a mean 38% (0.51 eV, against a mark of 25%), and 11 of 12 measured signs were right. The largest error was 87% (2.6 eV), for O on diamond, where the search found a rebuilt layer that the real surface needn't have. Against nine measured enthalpies of reactions among main-group gases, the bare electronic energies were off by a mean 2% (0.16 eV) in r²SCAN+rVV10, 8% in RPBE, 5% in rev-vdW-DF2 and 2% in HSE06. Against four of tungsten's fluorides, which also lack spin–orbit coupling, r²SCAN+rVV10 overbound by a mean 7% (0.9 eV). Removal energies haven't been checked against measurements, and aren't etch rates. They can jump by several eV between coverages, with how well the hole heals. Of about 1,600 whose remaining atoms another calculation also reached, a fifth were over 10% lower with the rest in its lowest known form. RPBE's removal energies can be far below the others'. In one test each on Si, TiN and HfO₂, relaxing the slabs in RPBE at its own volume raised them by 1, 5 and 19% (up to 0.65 eV), which closed under a fifth of that difference. A second search, twice as hard and from another seed, ended over 0.05 eV a cell above or below the first in 3 of 78 plain overlayers, and in 33 of 76 rebuilt layers. Those 33 differed by a median 3% of the mean reaction energy (0.04 eV), and four by over 10%. On the same structures and one k-point, VASP differed from our DFT code by a mean 0.7% in both 173 reaction energies (0.01 eV) and 100 removal energies (0.03 eV).", "doubts": ["Some of these results are doubtful; see the notes after them."], "lowest_structure_in_r²SCAN+rVV10": "The added atoms lie on the surface, and break none of its back bonds.", "reaction_energies_eV (negative is downhill)": [{"reaction": "1/2 H₂(g) → H(surface)", "mean_from_the_starting_surface": {"r²SCAN+rVV10": -0.64, "RPBE": -0.43, "rev-vdW-DF2": -0.56}, "methods_on_its_sign": "they agree", "mean_from_2_to_4_in_the_cell": {"r²SCAN+rVV10": -0.64, "RPBE": -0.44, "rev-vdW-DF2": -0.57}}, {"reaction": "H(g) → H(surface)", "mean_from_the_starting_surface": {"r²SCAN+rVV10": -2.97, "RPBE": -2.72, "rev-vdW-DF2": -2.99}, "methods_on_its_sign": "they agree"}], "taking_off_an_atom": {"about": "The energy to take one atom of the surface into the gas, alone or with ligands from within 5 Å. PET-MAD-S ranked up to 12 unlike atoms that have enough within that reach, mostly with only their own and the nearest others, and DFT relaxed what the easiest of those left behind. That had no further search, so each value is an upper bound on its reaction's energy in this cell. A lone atom was taken from a modified site. Bonds and moves are net changes, since a like atom can drop into the hole. Only these products were tried.", "from_this_surface": [{"leaves_as": "Ru(g)", "its_unpaired_electrons_in_r²SCAN+rVV10": 4, "energy_eV": {"r²SCAN+rVV10": 7.9, "RPBE": 6.95, "rev-vdW-DF2": 8.25}, "methods_on_the_sign": "they agree", "bonds_cut": {"Ru–Ru": 8, "Ru–H": 1}, "net_bonds_gained_by_the_rest": {"Ru–H": 1}, "atoms_tried": 1, "largest_move_of_the_rest_Å": 1.08, "doubts": ["Some of these results are doubtful; see the notes after them."], "notes_on_the_results": {"doubts": ["It's magnetic in r²SCAN+rVV10 (12.7 μB over all atoms) but hardly or not at all in RPBE, so that may be r²SCAN's known excess of magnetism.", "In r²SCAN+rVV10 the program warned of: unconfirmed state.", "In RPBE the program warned of: unconfirmed state.", "In rev-vdW-DF2 the program warned of: unconfirmed state."]}}], "from_the_starting_surface": [{"leaves_as": "Ru(g)", "its_unpaired_electrons_in_r²SCAN+rVV10": 4, "energy_eV": {"r²SCAN+rVV10": 7.91, "RPBE": 6.92, "rev-vdW-DF2": 8.22}, "methods_on_the_sign": "they agree", "bonds_cut": {"Ru–Ru": 8}, "atoms_tried": 3, "largest_move_of_the_rest_Å": 0.07, "doubts": ["Some of these results are doubtful; see the notes after them."], "notes_on_the_results": {"doubts": ["It's magnetic in r²SCAN+rVV10 (13.0 μB over all atoms) but hardly or not at all in RPBE, so that may be r²SCAN's known excess of magnetism.", "In r²SCAN+rVV10 the program warned of: unconfirmed state.", "In RPBE the program warned of: unconfirmed state.", "In rev-vdW-DF2 the program warned of: unconfirmed state."]}}]}, "the_modified_layer": {"about": "All in r²SCAN+rVV10, as means over each group. For the surface's own atoms, two numbers are the values before and after the modification. Bonds are judged by distance. A back bond joins two of the starting surface's atoms, other than H and terminal groups, and counts as broken once it's 25% longer or another atom has gone into it. ICOHP (more negative for a stronger covalent bond, and not a bond energy) and the bond order ICOBI come from our DFT code's own, still provisional projection, and compare only between bonds of the same elements. Bader's charges are left out where their basins are in doubt. Löwdin's depend on the projection, and show only trends.", "added_atoms": [{"atoms": "4 H, bonded to 2 Ru", "height_over_those_Å": 1.23, "Bader_charge_e": -0.27, "Löwdin_charge_e": -0.19, "H–Ru": {"length_Å": 1.801, "ICOHP_eV": -2.16, "ICOBI": 0.34}}], "lowest_and_highest_added_atom_over_the_starting_top_Å": [1.26, 1.26], "mean_distance_to_the_nearest_like_added_atom_Å": {"H": 4.97}, "the_surface's_atoms": [{"atoms": "8 Ru, bonded to 1 H of the added atoms", "rise_Å": 0.03, "Bader_charge_e": [-0.04, 0.07], "change_of_Löwdin_charge_e": 0.07, "size_of_the_Hirshfeld_moment_μB": [0.75, 0.61], "back_bonds_an_atom": {"before": 8.0, "kept": 8.0}, "kept_back_bonds": {"to": "Ru", "length_Å": [2.627, 2.641], "ICOHP_eV": [-1.64, -1.55], "ICOBI": [0.386, 0.356]}}], "broken_back_bonds_in_the_cell": 0, "the_cell's_net_and_summed_absolute_moments_μB": {"before": [-0.0, 13.8], "after": [0.0, 12.9], "note": "7.0 of that last sum lies on the held atoms at the slab's back, and not in the modified layer."}}, "levels_eV": {"work_function_before_and_after": {"r²SCAN+rVV10": [4.86, 5.2], "RPBE": [4.57, 4.98], "rev-vdW-DF2": [5.01, 5.36]}, "its_change": {"r²SCAN+rVV10": 0.34, "RPBE": 0.41, "rev-vdW-DF2": 0.35}}, "other_structures": {"others_that_r²SCAN+rVV10_relaxed_to_within_0.01_to_0.2_eV_a_cell": 7, "some_with_other_sites_or_bonds (which needn't be the next lowest)": [{"r²SCAN+rVV10_energy_above_this_one_eV_a_cell": 0.07, "added_atoms": "3 H bonded to 3 Ru; 1 H bonded to 2 Ru. Broken bonds of the surface's own: 0."}, {"r²SCAN+rVV10_energy_above_this_one_eV_a_cell": 1.09, "added_atoms": "2 H bonded to 3 Ru; 1 H bonded to 2 Ru; 1 H bonded to 6 Ru, with at least one of those over 0.6 Å above it. Broken bonds of the surface's own: 0."}]}, "structure": {"about": "Relaxed in r²SCAN+rVV10, in Cartesian Å, and without its 32 deepest atoms.", "cell": [[10.788, 0.0, 0.0], [0.0, 8.504, 0.0], [0.0, 0.0, 27.0]], "added": ["H 6.74 3.22 10.90", "H 1.35 3.17 10.90", "H 4.05 7.41 10.90", "H 9.44 7.38 10.90"], "others": ["Ru 5.43 3.19 9.67", "Ru 2.73 7.44 9.67", "Ru 5.36 7.44 9.67", "Ru 0.03 3.19 9.67", "Ru 10.75 7.44 9.67", "Ru 8.06 3.19 9.67", "Ru 8.12 7.44 9.67", "Ru 2.66 3.19 9.67", "Ru 6.74 5.35 8.95", "Ru 9.44 1.10 8.95", "Ru 1.35 1.03 8.95", "Ru 4.05 1.10 8.95", "Ru 6.74 1.03 8.95", "Ru 9.44 5.28 8.95", "Ru 1.35 5.35 8.95", "Ru 4.05 5.28 8.95", "Ru 4.05 7.44 7.45", "Ru 9.44 7.44 7.45", "Ru 1.35 3.19 7.45", "Ru 6.74 3.19 7.45", "Ru 9.44 3.19 7.37", "Ru 6.74 7.44 7.37", "Ru 1.35 7.44 7.37", "Ru 4.05 3.19 7.37", "Ru 5.39 1.06 6.65", "Ru 2.70 1.06 6.65", "Ru 0.00 1.06 6.65", "Ru 8.09 1.06 6.65", "Ru 8.09 5.32 6.65", "Ru 0.00 5.31 6.65", "Ru 5.39 5.32 6.65", "Ru 2.70 5.31 6.65"]}, "notes_on_the_results": {"doubts": ["It's magnetic in r²SCAN+rVV10 (12.9 μB over all atoms) but hardly or not at all in RPBE, so that may be r²SCAN's known excess of magnetism.", "In r²SCAN+rVV10 the program warned of: unconfirmed state.", "In RPBE the program warned of: unconfirmed state.", "In rev-vdW-DF2 the program warned of: unconfirmed state.", "Of the starting surface: It's magnetic in r²SCAN+rVV10 (13.8 μB over all atoms) but hardly or not at all in RPBE, so that may be r²SCAN's known excess of magnetism."]}, "run_times": ["r²SCAN+rVV10 relaxation of the starting surface in our DFT code, with other functionals' single points (64 atoms): 5,924 s on 16 vCPUs (AMD EPYC).", "r²SCAN+rVV10 relaxations of a gas in our DFT code, with other functionals' single points, 3 runs (1 to 2 atoms): 29 to 407 s each on 8 vCPUs (AMD EPYC).", "relaxations with the treatment undone, on the learned potential PET-MAD-S (1.6): 24 s on 32 vCPUs (Intel Xeon).", "r²SCAN+rVV10 relaxations of the surfaces that products leave behind, in our DFT code, with other functionals' single points, 2 runs (63 to 67 atoms): 2,002 to 4,684 s each on 32 vCPUs (AMD EPYC).", "basin hopping on the learned potentials PET-MAD-XS and PET-MAD-S (1.6), 2 runs (68 atoms): 521 to 620 s each on 16 vCPUs (AMD EPYC, Intel Xeon).", "r²SCAN+rVV10 relaxations of a coverage's candidates in our DFT code, with other functionals' single points (68 atoms): 14,764 s on 32 vCPUs (AMD EPYC).", "relaxations with a learned potential, and not DFT (68 atoms): 2 s on one shared H100."]}